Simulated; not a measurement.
{"formula": "Tb3Cu3Sb4", "space_group": "I-43d", "property": "phonon spectrum", "method": {"name": "harmonic phonons by finite displacements in r²SCAN", "program": "Our DFT code for the forces and phonopy 4.13 for the interpolation, with our own scripts for the force constants and sums", "known_error": "In our tests of r²SCAN on insulators without moments, the highest optical frequency at Γ, without any longitudinal shift, was typically 1.3% from the measured one (91 crystals) and the entropy at 298 K 1.2% (62), with nine in ten within about 6 and 4%, but one soft polar mode was 30% too low."}, "notes": ["The force constants are from frozen waves at 3 distinct wavevectors, on a superlattice that is at least 16 Å across.", "The LO–TO splitting is from Born charges and ε∞ found by perturbation theory in our DFT code with r²SCAN.", "The sums over the modes are given whether or not the crystal survives to each temperature, and leave out anharmonicity and thermal expansion.", "The sums also lack the part of the 4f electrons that are held in the core.", "An instability between the calculated wavevectors could be missed, as could a weak one to a uniform strain.", "The Debye temperature is that of a Debye spectrum with the same mean frequency, and can lie far from the usual one, which rests on the sound waves.", "The dispersion's lines are in the reciprocal axes of the conventional cell, and run from Γ up to the wave that doubles the primitive cell. A point with * is interpolated, which is least sure for the lowest branches, and can make a real mode imaginary. At ζ = 0 the longitudinal modes have their shift for that direction.", "Our tests of these vibrations against measurement had no crystal with a partly filled 4f shell in the core.", "The values leave out spin–orbit coupling.", "The remaining notes are on the crystal's structure and ground state.", "Tb is calculated as trivalent, with its 4f electrons held in the core, so their moment and levels are left out. Its PAW file is pslibrary's, regenerated with an added f projector that was set by agreement with VASP.", "With spin–orbit coupling a gap in r²SCAN is usually too narrow, so it needn't be nearer the real one than the gap without.", "The ground state's values with spin–orbit coupling are our DFT code's without it, plus the changes that VASP finds in r²SCAN, since our DFT code can't add it with our PAW files that hold 4f electrons in the core."], "caution": "The crystal's structure or ground state is in some doubt; see the notes after the results.", "structure": {"cell": {"a": 9.564}, "sites": [["Tb", "12a", 0.375, 0, 0.25], ["Cu", "12b", 0.875, 0, 0.25], ["Sb", "16c", 0.0787, 0.0787, 0.0787]], "relaxed_in": "r²SCAN", "starting_structure": "a calculated one from the Materials Project"}, "values": {"has_imaginary_modes": false, "highest_frequency_cm-1": 205, "optical_frequencies_at_gamma_cm-1": [65, 68, 68, 72, 72, 72, 85, 85, 85, 93, 93, 93, 96, 96, 96, 103, 103, 103, 104, 104, 104, 105, 105, 105, 108, 108, 108, 126, 126, 126, 127, 127, 127, 132, 144, 144, 144, 150, 150, 164, 164, 164, 165, 165, 165, 176, 176, 176, 176, 176, 176, 181, 201, 201, 201, 205, 205], "frequencies_at_zone_boundary_cm-1": {"N": [52, 52, 54, 54, 65, 65, 71, 71, 77, 77, 82, 82, 88, 88, 91, 91, 97, 97, 102, 102, 108, 108, 110, 110, 111, 111, 116, 116, 118, 118, 120, 120, 121, 121, 124, 124, 125, 125, 144, 144, 148, 148, 161, 161, 165, 165, 171, 171, 173, 173, 176, 176, 177, 177, 194, 194, 200, 200, 204, 204], "H": [62, 62, 62, 62, 62, 62, 70, 70, 70, 70, 74, 74, 96, 96, 96, 96, 96, 96, 113, 113, 113, 113, 113, 113, 115, 115, 115, 115, 115, 115, 116, 116, 116, 116, 119, 119, 135, 135, 135, 135, 135, 135, 162, 162, 170, 170, 170, 170, 170, 170, 175, 175, 175, 175, 200, 200, 200, 200, 200, 200]}, "dispersion_cm-1": {"(ζ, 0, 0)": {"ζ = 0": [0, 0, 0, 65, 68, 68, 72, 72, 75, 85, 85, 85, 93, 93, 93, 96, 96, 96, 103, 103, 103, 104, 104, 104, 105, 105, 106, 108, 108, 108, 126, 126, 127, 127, 127, 132, 138, 144, 144, 144, 150, 150, 164, 164, 164, 165, 165, 165, 176, 176, 176, 176, 176, 176, 181, 201, 201, 201, 205, 205], "ζ = 1/2*": [39, 39, 60, 64, 65, 67, 69, 69, 75, 78, 78, 85, 85, 86, 90, 97, 97, 99, 102, 106, 106, 107, 108, 109, 110, 110, 112, 114, 114, 115, 122, 122, 123, 124, 124, 124, 130, 140, 140, 140, 141, 152, 161, 161, 165, 166, 170, 170, 174, 174, 174, 174, 177, 177, 190, 200, 200, 200, 203, 205], "ζ = 1": [62, 62, 62, 62, 62, 62, 70, 70, 70, 70, 74, 74, 96, 96, 96, 96, 96, 96, 113, 113, 113, 113, 113, 113, 115, 115, 115, 115, 115, 115, 116, 116, 116, 116, 119, 119, 135, 135, 135, 135, 135, 135, 162, 162, 170, 170, 170, 170, 170, 170, 175, 175, 175, 175, 200, 200, 200, 200, 200, 200]}, "(ζ, ζ, 0)": {"ζ = 0": [0, 0, 0, 65, 68, 68, 72, 72, 75, 85, 85, 85, 93, 93, 93, 96, 96, 96, 103, 103, 103, 104, 104, 104, 105, 105, 106, 108, 108, 108, 126, 126, 127, 127, 127, 132, 138, 144, 144, 144, 150, 150, 164, 164, 164, 165, 165, 165, 176, 176, 176, 176, 176, 176, 181, 201, 201, 201, 205, 205], "ζ = 1/4*": [30, 30, 50, 62, 66, 66, 70, 71, 73, 80, 82, 85, 87, 88, 93, 95, 96, 98, 101, 103, 104, 106, 107, 109, 109, 109, 109, 111, 111, 113, 124, 124, 125, 125, 126, 127, 133, 138, 143, 145, 148, 150, 161, 161, 164, 166, 169, 169, 174, 174, 175, 175, 177, 177, 186, 199, 201, 201, 204, 205], "ζ = 1/2": [52, 52, 54, 54, 65, 65, 71, 71, 77, 77, 82, 82, 88, 88, 91, 91, 97, 97, 102, 102, 108, 108, 110, 110, 111, 111, 116, 116, 118, 118, 120, 120, 121, 121, 124, 124, 125, 125, 144, 144, 148, 148, 161, 161, 165, 165, 171, 171, 173, 173, 176, 176, 177, 177, 194, 194, 200, 200, 204, 204]}, "(ζ, ζ, ζ)": {"ζ = 0": [0, 0, 0, 65, 68, 68, 72, 72, 75, 85, 85, 85, 93, 93, 93, 96, 96, 96, 103, 103, 103, 104, 104, 104, 105, 105, 106, 108, 108, 108, 126, 126, 127, 127, 127, 132, 138, 144, 144, 144, 150, 150, 164, 164, 164, 165, 165, 165, 176, 176, 176, 176, 176, 176, 181, 201, 201, 201, 205, 205], "ζ = 1/2*": [56, 56, 59, 59, 59, 59, 68, 68, 80, 80, 80, 80, 81, 81, 99, 99, 99, 99, 105, 105, 105, 105, 108, 108, 116, 116, 118, 118, 119, 119, 119, 119, 120, 120, 120, 120, 130, 130, 130, 130, 150, 150, 165, 165, 165, 165, 172, 172, 172, 172, 174, 174, 176, 176, 197, 197, 197, 197, 205, 205], "ζ = 1": [62, 62, 62, 62, 62, 62, 70, 70, 70, 70, 74, 74, 96, 96, 96, 96, 96, 96, 113, 113, 113, 113, 113, 113, 115, 115, 115, 115, 115, 115, 116, 116, 116, 116, 119, 119, 135, 135, 135, 135, 135, 135, 162, 162, 170, 170, 170, 170, 170, 170, 175, 175, 175, 175, 200, 200, 200, 200, 200, 200]}}, "density_of_states": {"bin_width_cm-1": 20, "percent_of_modes": [0, 1, 5, 12, 12, 22, 13, 5, 20, 4, 6]}, "mean_frequency_cm-1": 125, "mean_frequency_by_element_cm-1": {"Tb": 94, "Cu": 154, "Sb": 125}, "debye_temperature_of_the_mean_frequency_K": 239, "widest_gap_cm-1": 8, "branch_groups": [{"branches": 42, "range_cm-1": [0, 152], "kinetic_energy_percent": {"Sb": 45, "Tb": 40, "Cu": 14}}, {"branches": 18, "range_cm-1": [160, 205], "kinetic_energy_percent": {"Cu": 66, "Sb": 28}}], "zero_point_energy_meV_per_atom": 23.2, "vibrational_free_energy_meV_per_atom": {"50 K": 22, "100 K": 17, "200 K": -7, "298 K": -43, "600 K": -197, "1000 K": -462}, "vibrational_entropy_J_per_K_mol_atoms": {"50 K": 5.1, "100 K": 15.4, "200 K": 30.3, "298 K": 39.8, "600 K": 56.9, "1000 K": 69.6}, "isochoric_heat_capacity_J_per_K_mol_atoms": {"50 K": 10.3, "100 K": 19.0, "200 K": 23.2, "298 K": 24.1, "600 K": 24.7, "1000 K": 24.9}, "isochoric_specific_heat_at_298_K_J_per_g_K": 0.209, "mean_on_site_force_constant_N_per_m": {"Tb": 93, "Cu": 95, "Sb": 122}, "rms_displacement_along_one_axis_at_298_K_Å": {"Tb": 0.087, "Cu": 0.087, "Sb": 0.076}, "rms_displacement_along_one_axis_at_0_K_Å": {"Tb": 0.036, "Cu": 0.044, "Sb": 0.035}}, "ground_state": {"method": "r²SCAN", "program": "our DFT code", "energy_above_hull_meV_per_atom": 0, "magnetic_order_without_4f_moments": "none"}, "notes_on_the_results": {"notes": ["The optical frequencies at Γ are without the shift of the longitudinal modes, which takes none above the highest.", "The zone's boundary is listed only where a wave doubles the cell. The softest mode there has 56% of its kinetic energy on Tb, 29% on Sb and 15% on Cu, and moves the atoms mostly across the wavevector. Tb moves furthest.", "The remaining notes are on the crystal's structure and ground state.", "The ground state's band edges weren't searched for again with spin–orbit coupling, so its gap with that may be too wide.", "Without spin–orbit coupling, a narrow gap in r²SCAN of a compound of Sb, Te, Hg or Tl can be too wide as well as too narrow."]}, "run_times": {"this_property": ["Our DFT code, r²SCAN single point (20 atoms, 6×6×6 k-mesh): 81 s on 4 vCPUs (Intel Xeon).", "Our DFT code, r²SCAN single point, 24 runs: from 1.9 min (20 atoms, 6×6×6 k-mesh) to 11 min (40 atoms, 108 k-points) on 16 vCPUs (Intel Xeon), summing to 2.4 h.", "Our DFT code, r²SCAN DFPT permittivity and Born charges with their ground state (20 atoms, 5×5×5 k-mesh, 10×10×10 k-mesh for the field's response in a reduced basis): 3.7 min on 16 vCPUs (AMD EPYC).", "phonopy, phonon spectrum and thermal properties from given force constants (20 atoms): 2 s on 4 vCPUs (AMD EPYC).", "phonopy, phonon density of states from given force constants (20 atoms): 1 s on 4 vCPUs (AMD EPYC).", "phonopy, phonon dispersion from given force constants (20 atoms): 1 s on 4 vCPUs (AMD EPYC).", "Together these used 40 vCPU-hours."]}}